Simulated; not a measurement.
{"formula": "CdZn3O4", "space_group": "Pmn2_1", "property": "relaxed structure and formation energy", "method": {"name": "r²SCAN", "program": "dft", "known_error": "On oxides and halides in our tests, it missed measured formation enthalpies by 0.07 eV per atom and volumes by 1% on average. Its competing phases and elements may have used one too. Put on one zero, their energies agreed within 0.13 meV per atom in nine of ten, but about one magnetic run in fifty ended in another state."}, "notes": ["A learned potential took the relaxation's first steps, and DFT finished it. No distortion of lower symmetry was looked for, except any that an order of spins or orbitals brings, so the crystal may be unstable against one.", "The hull is built from a list of measured and predicted phases of these elements, in the same method. Most of those were relaxed by a learned potential and then loosely by DFT, which in a few left the potential's cell as it was.", "A label such as Zn1 counts that element's sites, in the structure's order.", "The formation energy is relative to hcp Cd, hcp Zn and O₂ molecules.", "The gap of an oxide of Zn, Cd, In or tetravalent Sn in r²SCAN is often half the real one."], "values": {"formation_energy_eV_per_atom": -1.516, "energy_above_hull_meV_per_atom": 25, "cohesive_energy_eV_per_atom": 3.62, "band_gap_eV": 0.79, "gap_is_direct": true, "least_direct_gap_eV": 0.79, "density_g_per_cm3": 6.05, "volume_Å3_per_atom": 12.79, "magnetic_order": "none", "dimensions_of_bonding": 3, "is_polar": true, "nearest_neighbours_Å": {"Zn–O": 1.96, "Cd–O": 2.18}, "neighbours": {"Cd": "4 O (2 at 2.18, 1 at 2.19 and 1 at 2.23 Å) [CdO₄ tetrahedron]", "Zn1": "4 O (2 at 1.96, 1 at 1.98 and 1 at 1.99 Å) [ZnO₄ tetrahedron, angles 104 to 114°]", "Zn2": "4 O (2 at 1.97, 1 at 1.98 and 1 at 1.99 Å) [ZnO₄ tetrahedron, angles 107 to 115°]", "O1": "3 Zn at 1.99 Å and 1 Cd at 2.23 Å", "O2": "3 Zn at 1.98 Å and 1 Cd at 2.19 Å", "O3": "3 Zn (1 at 1.96 and 2 at 1.97 Å) and 1 Cd at 2.18 Å"}, "shortest_distances_of_other_pairs_Å": {"Zn–Zn": 3.25, "Cd–Zn": 3.29}, "lowest_mixture_of_other_formulas": [{"formula": "ZnO", "space_group": "P6_3mc", "share_of_atoms": 0.75, "formation_energy_eV_per_atom": -1.636, "structure_is_from": "the Materials Project"}, {"formula": "CdO", "space_group": "Fm-3m", "share_of_atoms": 0.25, "formation_energy_eV_per_atom": -1.257, "structure_is_from": "the Materials Project"}], "energy_above_that_mixture_meV_per_atom": 25}, "measured": ["Measured on Zn3CdO4 (alloy, P63mc): band gap 2.46 eV (film, near-band-edge luminescence)."], "structure": {"cell": {"a": 6.657, "b": 5.757, "c": 5.338}, "sites": [["Cd", "2a", 0, 0.1637, 0], ["Zn", "2a", 0, 0.8226, 0.4986], ["Zn", "4b", 0.2486, 0.3361, 0.5005], ["O", "2a", 0, 0.1585, 0.583], ["O", "2a", 0, 0.8025, 0.129], ["O", "4b", 0.2325, 0.6545, 0.6319]], "relaxed_in": "r²SCAN", "before_relaxation": {"source": "a calculated one from the Alexandria database", "space_group": "Pmn2_1", "cell": {"a": 6.761, "b": 5.85, "c": 5.44}, "sites": [["Cd", "2a", 0, 0.1635, 0], ["Zn", "2a", 0, 0.8232, 0.4986], ["Zn", "4b", 0.2488, 0.3364, 0.5003], ["O", "2a", 0, 0.1591, 0.5849], ["O", "2a", 0, 0.8031, 0.1298], ["O", "4b", 0.2327, 0.6549, 0.6323]]}}, "notes_on_the_results": {"notes": ["Through its 4 O, Cd shares corners with 12 Zn. Through its 4 O, each Zn shares corners with 4 Cd and 8 Zn (Zn–O–Zn 112 to 117°).", "Learned potentials relaxed some other structures of this formula and put them higher, and DFT didn't calculate them, so one may still be lower. The nearest is in space group P3m1, and is estimated to lie about 30 meV per atom higher.", "The relaxed crystal is itself among the listed phases, one from Alexandria.", "No moments survive from a start with parallel spins.", "The band gap is direct, at Γ."]}, "run_times": {"relaxation_and_ground_state": ["The learned potential PET-MAD, first guess at the structure, which DFT may not use (16 atoms): 10 s on 4 vCPUs (AMD EPYC).", "r²SCAN single point, 3 runs (16 atoms): from 11 s (48 k-points, spin-polarised) to 34 s (256 k-points) on 4 vCPUs (AMD EPYC), summing to 61 s.", "r²SCAN relaxation (16 atoms, 96 k-points, 4 steps): 9 s on 16 vCPUs (AMD EPYC).", "r²SCAN single point with band energies (16 atoms, 120 k-points, bands at 138 k-points): 17 s on 16 vCPUs (AMD EPYC).", "r²SCAN single point with band energies (16 atoms, 120 k-points, bands at 4 k-points): 12 s on 4 vCPUs (AMD EPYC).", "Together these used 12 vCPU-minutes."]}}